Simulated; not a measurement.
{"formula": "LaAuTe2", "space_group": "P-42_1m", "property": "effective masses", "method": {"name": "r²SCAN+rVV10 without spin–orbit coupling or phonons, as the bare bands' conductivity masses, averaged over each edge's carriers at 300 K", "program": "The DFT code and BoltzTraP2 26.3.1", "known_error": "In our tests against HSE06 with spin–orbit coupling, r²SCAN's mean masses were 8% off for the electrons of 12 semiconductors and 13% off for the holes of nine, which were mostly too light."}, "notes": ["A carrier's mass is the harmonic mean over directions.", "The distance to the next band is the least at one k-point, among the states within 0.1 eV of the edge.", "Spin–orbit coupling on its heavy atoms can change the masses markedly.", "Spin–orbit coupling splits a degenerate valence top, and can make the holes' density-of-states mass lighter.", "The remaining notes are on the crystal's structure and ground state.", "Without spin–orbit coupling, a narrow gap in r²SCAN+rVV10 of a compound of Sb, Te, Hg or Tl can be too wide as well as too narrow.", "With spin–orbit coupling a gap in r²SCAN+rVV10 is usually too narrow, so it needn't be nearer the real one than the gap without."], "structure": {"cell": {"a": 7.036, "c": 5.109}, "sites": [["La", "2c", 0, 0.5, 0.1867], ["Au", "2a", 0, 0, 0], ["Te", "4e", 0.1975, 0.6975, 0.7123]], "relaxed_in": "r²SCAN+rVV10", "starting_structure": "a calculated one from the Alexandria database"}, "values": {"electron_mass_mₑ": 0.26, "electron_masses_by_direction_mₑ": {"in the ab plane": 0.24, "along c": 0.31}, "electron_density_of_states_mass_mₑ": 0.24, "effective_density_of_conduction_states_at_300_K_per_cm3": 2.9e+18, "conduction_bottom_at": "Γ", "distance_to_the_next_conduction_band_eV": 1.11, "hole_mass_mₑ": 0.44, "hole_masses_by_direction_mₑ": {"in the ab plane": 0.51, "along c": 0.34}, "hole_density_of_states_mass_mₑ": 0.73, "effective_density_of_valence_states_at_300_K_per_cm3": 1.6e+19, "valence_top_at": "A", "distance_to_the_next_valence_band_eV": 0.0}, "ground_state": {"method": "r²SCAN+rVV10", "program": "dft", "energy_above_hull_meV_per_atom": 166, "magnetic_order": "none"}, "notes_on_the_results": {"notes": ["Two bands meet at the valence top, to within 5 meV.", "The remaining notes are on the crystal's structure and ground state.", "Another structure of this formula, one from OQMD in space group Pbcm, lies 142 meV per atom below the crystal."]}, "run_times": {"this_property": ["r²SCAN+rVV10 single point with band energies (8 atoms, 96 k-points, bands at 30 k-points): 17 s on 4 vCPUs (AMD EPYC).", "r²SCAN+rVV10 single point with band energies, 5 runs (8 atoms, 96 k-points): from 8 s (bands at 116 k-points) to 22 s (bands at 320 k-points) on 16 vCPUs (AMD EPYC), summing to 80 s.", "BoltzTraP2, band interpolation and Boltzmann transport (8 atoms, 5 bands, 498 irreducible k-points): 13 s on 4 vCPUs (AMD EPYC).", "Together these used 23 vCPU-minutes."]}}